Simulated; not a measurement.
{"formula": "ZrCuSi2", "space_group": "P4/nmm", "property": "phonon-limited electrical resistivity", "method": {"name": "Harmonic phonons and their coupling to the electrons by linear response in r²SCAN, without spin–orbit coupling, and then the Boltzmann equation, whose result our own script scales to the converged plasma energy", "program": "dft", "known_error": "In our tests it gave 0.35 to 1.6 times the measured resistivities of 37 compounds, and typically 0.85 times."}, "notes": ["The mesh of phonons stands for a supercell 11 Å wide. The electrons' smearing of 0.4 eV, with which the phonons were calculated, can hide a weak charge-density wave. For the sums over the Fermi surface, the phonons and their coupling were interpolated onto a much denser mesh.", "The resistivity that is given without an axis is the inverse of the conductivity's mean over directions, the mean free path is a mean too, and the plasma energy a root mean square.", "The mean free path isn't scaled to the converged plasma energy, and its convergence with the mesh for the Fermi surface wasn't checked. With an eighth of the points on the mesh for the Fermi surface, the resistivity comes out within 1%, and the wire's differs by under 1%. The full mesh's density of states is within 3% of the converged one. The phonons' own mesh wasn't refined. At q = (0.5, 0, 0), q = (0.5, 0, 0.5), q = (0.5, 0.5, 0) and q = (0.5, 0.5, 0.5) in the reciprocal axes of the cell that is given, where a distortion would double the primitive cell, the phonons are merely interpolated, so an instability there could be missed.", "In our tests on 20 superconductors, λ in r²SCAN was typically 1.5 times the value inferred from experiment."], "structure": {"origin_choice": 2, "cell": {"a": 3.686, "c": 9.111}, "sites": [["Zr", "2c", 0.25, 0.25, 0.2652], ["Cu", "2a", 0.75, 0.25, 0], ["Si", "2b", 0.75, 0.25, 0.5], ["Si", "2c", 0.25, 0.25, 0.8342]], "relaxed_in": "r²SCAN", "starting_structure": "a calculated one from the Materials Project"}, "values": {"resistivity_300K_microohm_cm": 23, "resistivity_by_axis_300K_microohm_cm": {"a": 19, "c": 36}, "resistivity_rise_300K_percent_per_K": 0.4, "resistivity_77K_microohm_cm": 2.1, "resistivity_of_8nm_wire_along_best_of_three_axes_300K_microohm_cm": 36, "current_weighted_mean_free_path_300K_nm": 7.7, "drude_lifetime_300K_fs": 12, "electronic_thermal_conductivity_by_wiedemann_franz_300K_W_per_m_K": 32, "plasma_energy_eV": 4.3, "plasma_energy_by_axis_eV": {"a": 4.7, "c": 3.4}, "root_mean_square_fermi_speed_1e6_m_per_s": 0.56, "states_of_both_spins_at_fermi_level_per_eV_per_atom": 0.35, "electron_phonon_coupling_lambda": 0.38, "transport_electron_phonon_coupling": 0.39, "phonon_energy_below_which_half_of_the_transport_coupling_lies_meV": 25, "phonon_energy_below_which_half_of_the_resistivity_at_77K_lies_meV": 21}, "ground_state": {"method": "r²SCAN", "program": "dft", "energy_above_hull_meV_per_atom": 23, "magnetic_order": "none"}, "notes_on_the_results": {"notes": ["In μΩ cm, the resistivity is 1207 times the transport coupling, λ_tr, over the square of the plasma energy in eV, times 0.90 for how fully 300 K excites the phonons, and times 0.99 for the rest: the current favours the states that scatter least, and the bands change within kT of the Fermi level. The rise with temperature and the value at 77 K are by Ziman's formula, which at 77 K lay 10 to 80% above the full Boltzmann equation in our tests.", "The wire is a square one along a, the best of three directions at right angles, whose walls scatter every electron diffusely. Wires in other directions may differ: in our two tests on cubic metals, they gave up to 7% more in NiAl, and about twice as much in ReO₃."]}, "run_times": {"this_property": ["r²SCAN single point (8 atoms, 72 k-points): 7 s on 4 vCPUs (Intel Xeon Platinum 8259CL).", "r²SCAN single point (8 atoms, 726 k-points): 6 s on 16 vCPUs (Intel Xeon).", "r²SCAN relaxation (8 atoms, 294 k-points, 2 steps): 7 s on 4 vCPUs (Intel Xeon 6975P-C).", "r²SCAN DFPT electron–phonon coupling with its ground state, Boltzmann resistivity and Eliashberg equations (8 atoms, 486 k-points, 18-point q-mesh, 9,216-point fine k- and q-mesh): 15 min on 60 vCPUs (Intel Xeon).", "Together these used 15 vCPU-hours."]}}